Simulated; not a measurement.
{"molecule": "WCl4(NH2)", "what": "How amidotetrachlorotungsten ionises, takes up an electron and breaks into ions, in the gas", "formula": "H2Cl4NW", "ligands": {"NH2": "amido"}, "about": "Each species is calculated as one molecule in vacuum, in its lowest form found. Molecules are chosen to fill series, and some have never been made.", "series": ["The ions of MCl4(NH2), in the gas", "The ions of WCl4X, in the gas", "The ions of WClₙ(NH2), in the gas", "Ions by the loss of Cl from MCl4(NH2), in the gas", "Ions by the loss of Cl from WCl4X, in the gas", "Ions by the loss of Cl from WClₙ(NH2), in the gas", "Ions by the loss of NH2 from MCl4(NH2), in the gas", "Ions by the loss of X from WCl4X, in the gas", "Ions by the loss of NH2 from WClₙ(NH2), in the gas"], "method": {"program": "PySCF 2.15.1, with density fitting. Our own code converges most of its orbitals, by direct minimisation, moves the atoms, and does some of its sums in a faster order.", "structures": "Relaxed in ωB97X-D3(BJ) and def2-TZVP (def2-SVP on C and H past 12 atoms), with core potentials beyond Kr, and with diffuse s and p functions for an anion. Differences of its forces gave the harmonic vibrations. Hirshfeld's charges and spins rest on spherical, spin-restricted Hartree–Fock atoms in their ground configurations, with fractional fillings.", "search": "A neutral's shapes, conformers and spins were searched with the learned potential OrbMol-v2, and then with DFT. Each ion was relaxed in its likely spins, first in def2-SVP, from the neutral's structure, from forms that the potential proposed and, with up to 8 atoms, from stretched and bent ones. It's the lowest form that any start reached, even if its bonds changed. Other isomers weren't searched for, and may lie lower.", "energies": "Differences of single points on those structures, with all electrons and scalar relativity (X2C), in x2c-TZVPPall with diffuse s, p and d functions (on H, x2c-TZVPall with a diffuse s). Each electronic state is the lowest found in ωB97X-D3(BJ), and the other methods start from it. Open shells are unrestricted, and so is a singlet where that was found to lower it. The main method is ωB97M-V, whose VV10 term is added after convergence, and B2GP-PLYP is a double hybrid. Each species has the spin that is lowest in ωB97M-V, unless all three other functionals put another lower. PBE0, and r²SCAN more so, tend to spread a hole or an extra electron too widely, which makes such ions too stable. An anion counts only if it holds its electron, in ωB97M-V and at its own structure, since the energy of one that doesn't depends on the basis.", "CCSD(T)": "On BHandHLYP's determinant of the same state, in x2c-QZVPPall with diffuse s to f functions (on H, x2c-TZVPPall with diffuse s and p). The empty orbitals are cut to the natural ones with fillings over about 10⁻⁴, and MP2 adds the rest. The valence is correlated, with the outer core of groups 1 to 12 and the filled d shell of groups 13 and 14. It isn't extrapolated to a complete basis.", "shared_terms": "Every method's value includes the same spin–orbit shift, from two-component X2C with Boettger's screening, in a split-valence basis, with 30% exact and 70% non-collinear Slater exchange, whose spin part is scaled where a transition metal's spin would otherwise change. In tests that scaling itself lowered a state by up to 0.14 eV (2% of an ionisation energy), and which states had it isn't recorded. The shift can also miss much of a degenerate level's lowering, which matters most in small radicals of heavy metals. Adiabatic values and thresholds are for 0 K, with the same unscaled zero-point energies. Vertical ones have none. An affinity is positive where the anion lies below the neutral.", "neutrals_whose_search_was_refined_in_PBE0-D3(BJ)_in_dft": ["WCl4(NH2)", "WCl3(NH2)", "WCl4", "NH2"]}, "checks_against_measurements": ["On 24 measured vertical ionisation energies of transition metals' compounds (d⁰ and d¹⁰ halides and oxides, metallocenes and two carbonyls), ωB97M-V is off by a mean of 0.22 eV (2.3%), which passes the limit of 5% that was set beforehand, as do its trends. It had no case like this one, so this counts as unchecked.", "On 23 measured adiabatic ionisation energies of transition metals' compounds (small oxides, carbonyls, Cp compounds and three monofluorides), ωB97M-V is off by a mean of 0.22 eV (2.9%), which passes the limit of 5% that was set beforehand, as do its trends. It had no case like this one, so this counts as unchecked.", "On 36 measured adiabatic electron affinities of transition metals' compounds (mostly oxides and carbonyls, with only two halides), ωB97M-V is off by a mean of 0.20 eV (9.8%), which passes the limit of 12% that was set beforehand, as do its trends. It had no case like this one, so this counts as unchecked.", "On 14 measured vertical detachment energies (two thirds of them of metal halides' closed-shell anions), ωB97M-V is off by a mean of 0.13 eV (2.7%), but that is too few to judge. It gave no value for 1 more. Its mean signed error is -2.0%, and its largest is 0.22 eV. Its differences between related molecules are 17% off, and 5 of the 5 that are clearly not zero have the right sign. The other methods' mean errors are PBE0-D3(BJ) 11.1% on 14, r²SCAN-D4 15.0% on 14, B2GP-PLYP-D3(BJ) 5.4% on 14, CCSD(T) 1.2% on 14.", "On 16 measured thresholds of dissociative ionisation (of halomethanes, three hydrides and three carbonyls), ωB97M-V is off by a mean of 0.25 eV (2.1%), which passes the limit of 3% that was set beforehand, as do its trends. It had no case like this one, so this counts as unchecked.", "Vertical affinities and the other thresholds have no check of their own."], "check_of_the_search": "120 of these molecules, of up to 25 atoms, were drawn at random and calculated again from other starts, with twice the search. Of 63 main-group ones, 59 kept their ionisation energies and adiabatic affinity within 0.05 eV (about 0.5% of an ionisation energy), and in 1 a value changed by over 0.2 eV or only one search found the ion. Of 57 with a transition metal, 54 kept their ionisation energies and adiabatic affinity within 0.05 eV (about 0.5% of an ionisation energy), and in none a value changed by over 0.2 eV or only one search found the ion.", "check_in_a_second_code": "Psi4 1.11 repeated ωB97M-V's single points for 56 small molecules drawn at random, from its own first guess and with no search for the electronic state. Of 99 adiabatic ionisation energies and affinities, 88 agree within 0.02 eV (about 0.2% of an ionisation energy, or 1% of an affinity), and 9 differ by over 0.1 eV. In 8 of those Psi4's total energies are the higher, as they would be if it stopped in a higher state. The median difference is 0.3 meV. ", "ionisation": {"vertical_ionisation_energy": {"eV": {"ωB97M-V": 8.73, "PBE0-D3(BJ)": 8.47, "r²SCAN-D4": 8.22, "B2GP-PLYP-D3(BJ)": 8.29, "CCSD(T)": 8.47}, "agreement": "They agree on its sign, and span 0.51 eV (6% of ωB97M-V's).", "of_which_eV": {"spin–orbit": 0.06}}, "adiabatic_ionisation_energy": {"eV": {"ωB97M-V": 8.53, "PBE0-D3(BJ)": 8.28, "r²SCAN-D4": 8.08, "B2GP-PLYP-D3(BJ)": 8.15, "CCSD(T)": 8.33}, "agreement": "They agree on its sign, and span 0.45 eV (5% of ωB97M-V's).", "of_which_eV": {"zero-point": 0.02, "spin–orbit": 0.06}}, "the_ion's_relaxation_from_the_neutral's_structure_in_ωB97M-V_eV": -0.22, "the_orbital_that_is_emptied_in_ωB97M-V": {"percent_on": {"W 5d": 65, "Cl 3p": 28}, "rms_radius_Å": 1.7, "without_that_electron_it_is_a": "singlet"}}, "attachment": {"vertical_electron_affinity": {"eV": {"ωB97M-V": 2.85, "PBE0-D3(BJ)": 2.65, "r²SCAN-D4": 2.45, "B2GP-PLYP-D3(BJ)": 2.6, "CCSD(T)": 2.74}, "agreement": "They agree on its sign, and span 0.40 eV (14% of ωB97M-V's).", "of_which_eV": {"spin–orbit": -0.02}}, "adiabatic_electron_affinity": {"eV": {"ωB97M-V": 3.13, "PBE0-D3(BJ)": 2.86, "r²SCAN-D4": 2.69, "B2GP-PLYP-D3(BJ)": 2.85, "CCSD(T)": 3.02}, "agreement": "They agree on its sign, and span 0.44 eV (14% of ωB97M-V's).", "of_which_eV": {"zero-point": 0.03, "spin–orbit": -0.03}}, "anion's_vertical_detachment_energy": {"eV": {"ωB97M-V": 3.36, "PBE0-D3(BJ)": 3.12, "r²SCAN-D4": 2.9, "B2GP-PLYP-D3(BJ)": 3.06, "CCSD(T)": 3.21}, "agreement": "They agree on its sign, and span 0.46 eV (14% of ωB97M-V's).", "of_which_eV": {"spin–orbit": -0.03}}, "the_ion's_relaxation_from_the_neutral's_structure_in_ωB97M-V_eV": -0.26, "the_extra_electron's_orbital_in_the_relaxed_anion_in_ωB97M-V": {"percent_on": {"W 5d": 69, "Cl 3p": 28}, "rms_radius_Å": 1.7, "without_that_electron_it_is_a": "doublet"}}, "breaking": {"a_threshold_is": "The least energy that an electron has to bring, for two parts at rest in their lowest forms. An ion can appear later than that, since no barrier or rate of breaking is calculated, and attachment happens only at the molecule's resonances, which aren't calculated either. A negative threshold means that the step gives out energy. To break a bond into neutrals or an ion pair, an electron usually has to excite the molecule first, which can take several eV more than the energy given. Only the breaks that are listed were calculated, and another, such as one within a ligand or the loss of H2 or HX, may need less.", "breaks": [{"parts": [{"species": "WCl3(NH2)", "name": "amidotrichlorotungsten", "spins": {"WCl3(NH2)": "triplet", "WCl3(NH2)⁺": "doublet", "WCl3(NH2)⁻": "quartet"}, "in_ωB97M-V_eV": {"adiabatic ionisation energy": 7.47, "adiabatic electron affinity": 2.01}}, {"species": "Cl", "name": "chlorine atom", "spins": {"Cl": "doublet", "Cl⁺": "triplet", "Cl⁻": "singlet"}, "in_ωB97M-V_eV": {"adiabatic ionisation energy": 12.99, "adiabatic electron affinity": 3.59}}], "thresholds": [{"bond dissociation energy at 0 K": "WCl4(NH2) → WCl3(NH2) + Cl", "eV": {"ωB97M-V": 3.25, "PBE0-D3(BJ)": 3.38, "r²SCAN-D4": 3.55, "B2GP-PLYP-D3(BJ)": 3.47, "CCSD(T)": 3.34}, "agreement": "They agree on its sign, and span 0.30 eV (9% of ωB97M-V's).", "of_which_eV": {"zero-point": -0.08, "spin–orbit": -0.04}}, {"dissociative ionisation": "e⁻ + WCl4(NH2) → WCl3(NH2)⁺ + Cl + 2 e⁻", "eV": {"ωB97M-V": 10.72, "PBE0-D3(BJ)": 10.69, "r²SCAN-D4": 10.72, "B2GP-PLYP-D3(BJ)": 10.69, "CCSD(T)": 10.7}, "agreement": "They agree on its sign, and span 0.03 eV (0% of ωB97M-V's).", "of_which_eV": {"zero-point": -0.07, "spin–orbit": -0.02}, "dissociation_energy_of_WCl4(NH2)⁺_into_these_in_ωB97M-V_eV": 2.19}, {"dissociative ionisation": "e⁻ + WCl4(NH2) → WCl3(NH2) + Cl⁺ + 2 e⁻", "eV": {"ωB97M-V": 16.23, "PBE0-D3(BJ)": 16.35, "r²SCAN-D4": 16.58, "B2GP-PLYP-D3(BJ)": 16.36, "CCSD(T)": 16.24}, "agreement": "They agree on its sign, and span 0.35 eV (2% of ωB97M-V's).", "of_which_eV": {"zero-point": -0.08, "spin–orbit": -0.02}, "dissociation_energy_of_WCl4(NH2)⁺_into_these_in_ωB97M-V_eV": 7.7}, {"dissociative attachment": "e⁻ + WCl4(NH2) → WCl3(NH2)⁻ + Cl", "eV": {"ωB97M-V": 1.24, "PBE0-D3(BJ)": 1.52, "r²SCAN-D4": 1.77, "B2GP-PLYP-D3(BJ)": 1.62, "CCSD(T)": 1.33}, "agreement": "They agree on its sign, and span 0.53 eV (43% of ωB97M-V's).", "of_which_eV": {"zero-point": -0.09, "spin–orbit": -0.02}, "dissociation_energy_of_WCl4(NH2)⁻_into_these_in_ωB97M-V_eV": 4.36}, {"dissociative attachment": "e⁻ + WCl4(NH2) → WCl3(NH2) + Cl⁻", "eV": {"ωB97M-V": -0.34, "PBE0-D3(BJ)": -0.14, "r²SCAN-D4": -0.02, "B2GP-PLYP-D3(BJ)": -0.04, "CCSD(T)": -0.18}, "agreement": "They leave its sign open, as one is within 0.05 eV of zero, and span 0.32 eV (94% of ωB97M-V's).", "of_which_eV": {"zero-point": -0.08, "spin–orbit": 0.0}, "dissociation_energy_of_WCl4(NH2)⁻_into_these_in_ωB97M-V_eV": 2.79}, {"ion pair": "e⁻ + WCl4(NH2) → WCl3(NH2)⁺ + Cl⁻ + e⁻", "eV": {"ωB97M-V": 7.13, "PBE0-D3(BJ)": 7.17, "r²SCAN-D4": 7.15, "B2GP-PLYP-D3(BJ)": 7.18, "CCSD(T)": 7.18}, "agreement": "They agree on its sign, and span 0.05 eV (1% of ωB97M-V's).", "of_which_eV": {"zero-point": -0.07, "spin–orbit": 0.02}}]}, {"parts": [{"species": "WCl4", "name": "tungsten tetrachloride", "spins": {"WCl4": "triplet", "WCl4⁺": "doublet", "WCl4⁻": "quartet"}, "in_ωB97M-V_eV": {"adiabatic ionisation energy": 8.25, "adiabatic electron affinity": 2.3}}, {"species": "NH2", "name": "amino radical", "spins": {"NH2": "doublet", "NH2⁺": "triplet", "NH2⁻": "singlet"}, "in_ωB97M-V_eV": {"adiabatic ionisation energy": 11.11, "adiabatic electron affinity": 0.67}}], "thresholds": [{"bond dissociation energy at 0 K": "WCl4(NH2) → WCl4 + NH2", "eV": {"ωB97M-V": 3.04, "PBE0-D3(BJ)": 3.09, "r²SCAN-D4": 3.11, "B2GP-PLYP-D3(BJ)": 3.23, "CCSD(T)": 3.15}, "agreement": "They agree on its sign, and span 0.19 eV (6% of ωB97M-V's).", "of_which_eV": {"zero-point": -0.23, "spin–orbit": 0.02}}, {"dissociative ionisation": "e⁻ + WCl4(NH2) → WCl4⁺ + NH2 + 2 e⁻", "eV": {"ωB97M-V": 11.3, "PBE0-D3(BJ)": 11.18, "r²SCAN-D4": 11.07, "B2GP-PLYP-D3(BJ)": 11.21, "CCSD(T)": 11.28}, "agreement": "They agree on its sign, and span 0.23 eV (2% of ωB97M-V's).", "of_which_eV": {"zero-point": -0.2, "spin–orbit": 0.04}, "dissociation_energy_of_WCl4(NH2)⁺_into_these_in_ωB97M-V_eV": 2.77}, {"dissociative ionisation": "e⁻ + WCl4(NH2) → WCl4 + NH2⁺ + 2 e⁻", "eV": {"ωB97M-V": 14.15, "PBE0-D3(BJ)": 14.18, "r²SCAN-D4": 14.19, "B2GP-PLYP-D3(BJ)": 14.31, "CCSD(T)": 14.28}, "agreement": "They agree on its sign, and span 0.16 eV (1% of ωB97M-V's).", "of_which_eV": {"zero-point": -0.29, "spin–orbit": 0.02}, "dissociation_energy_of_WCl4(NH2)⁺_into_these_in_ωB97M-V_eV": 5.62}, {"dissociative attachment": "e⁻ + WCl4(NH2) → WCl4⁻ + NH2", "eV": {"ωB97M-V": 0.74, "PBE0-D3(BJ)": 0.96, "r²SCAN-D4": 1.15, "B2GP-PLYP-D3(BJ)": 1.13, "CCSD(T)": 0.89}, "agreement": "They agree on its sign, and span 0.41 eV (55% of ωB97M-V's).", "of_which_eV": {"zero-point": -0.25, "spin–orbit": 0.03}, "dissociation_energy_of_WCl4(NH2)⁻_into_these_in_ωB97M-V_eV": 3.87}, {"dissociative attachment": "e⁻ + WCl4(NH2) → WCl4 + NH2⁻", "eV": {"ωB97M-V": 2.37, "PBE0-D3(BJ)": 2.55, "r²SCAN-D4": 2.58, "B2GP-PLYP-D3(BJ)": 2.58, "CCSD(T)": 2.43}, "agreement": "They agree on its sign, and span 0.21 eV (9% of ωB97M-V's).", "of_which_eV": {"zero-point": -0.24, "spin–orbit": 0.02}, "dissociation_energy_of_WCl4(NH2)⁻_into_these_in_ωB97M-V_eV": 5.5}, {"ion pair": "e⁻ + WCl4(NH2) → WCl4⁺ + NH2⁻ + e⁻", "eV": {"ωB97M-V": 10.63, "PBE0-D3(BJ)": 10.64, "r²SCAN-D4": 10.54, "B2GP-PLYP-D3(BJ)": 10.56, "CCSD(T)": 10.56}, "agreement": "They agree on its sign, and span 0.10 eV (1% of ωB97M-V's).", "of_which_eV": {"zero-point": -0.22, "spin–orbit": 0.04}}]}], "notes": ["In ωB97M-V the lowest dissociative ionisation here is e⁻ + WCl4(NH2) → WCl3(NH2)⁺ + Cl + 2 e⁻, at 10.72 eV. It's the lowest in the other methods too.", "In ωB97M-V the lowest dissociative attachment here is e⁻ + WCl4(NH2) → WCl3(NH2) + Cl⁻, at -0.34 eV. It's the lowest in the other methods too."]}, "structures": [{"species": "WCl4(NH2)", "spin": "doublet", "⟨S²⟩_in_ωB97M-V": 0.75, "in_ωB97X-D3(BJ)": {"parts": [{"part": "W", "count": 1, "Hirshfeld_charge_e": 0.55, "Hirshfeld_spin": 0.77}, {"part": "Cl", "count": 2, "distances_Å": {"W–Cl": 2.252}, "Hirshfeld_charge_e": -0.1, "Hirshfeld_spin": 0.01}, {"part": "Cl", "count": 2, "distances_Å": {"W–Cl": 2.31}, "Hirshfeld_charge_e": -0.18, "Hirshfeld_spin": 0.08}, {"part": "NH2", "count": 1, "distances_Å": {"W–N": 1.887}, "Hirshfeld_charge_e": 0.02, "Hirshfeld_spin": 0.03}], "angles_degrees": {"Cl–W–Cl": [91, 130, 175], "Cl–W–N": [87, 115]}, "zero_point_energy_eV": 0.881, "harmonic_wavenumbers_cm⁻¹": "82 88 156 158 170 182 243 349 371 414 418 577 625 776 813 1562 3554 3667", "atoms_Å": "W 0.000 0.000 0.000; Cl 0.717 0.586 -2.052; Cl 0.951 1.892 0.925; Cl -1.147 -1.810 -0.865; Cl 0.986 -1.308 1.545; N -1.677 0.710 0.496; H -2.548 0.233 0.309; H -1.774 1.598 0.970"}}, {"species": "WCl4(NH2)⁺", "spin": "singlet", "spins_relaxed": ["singlet", "triplet"], "starts_relaxed": {"by the learned potential": 26, "by DFT": 8}, "in_ωB97X-D3(BJ)": {"parts": [{"part": "W", "count": 1, "Hirshfeld_charge_e": 0.7}, {"part": "Cl", "count": 2, "distances_Å": {"W–Cl": 2.199}, "Hirshfeld_charge_e": 0.06}, {"part": "Cl", "count": 2, "distances_Å": {"W–Cl": 2.233}, "Hirshfeld_charge_e": 0.03}, {"part": "NH2", "count": 1, "distances_Å": {"W–N": 1.901}, "Hirshfeld_charge_e": 0.1}], "angles_degrees": {"Cl–W–Cl": [93, 119, 168], "Cl–W–N": [84, 120]}, "zero_point_energy_eV": 0.902, "harmonic_wavenumbers_cm⁻¹": "76 95 161 169 180 183 342 400 435 463 469 503 632 780 855 1580 3563 3669", "atoms_Å": "W 0.000 0.000 0.000; Cl 1.607 1.039 -1.085; Cl 0.376 1.132 1.888; Cl -0.814 -0.935 -1.857; Cl 0.416 -1.944 0.942; N -1.732 0.774 0.123; H -2.464 0.609 -0.555; H -2.013 1.392 0.873"}}, {"species": "WCl4(NH2)⁻", "spin": "triplet", "⟨S²⟩_in_ωB97M-V": 2.01, "spins_relaxed": ["singlet", "triplet"], "electronic_energies_of_other_low_spins_over_this_one_eV": {"singlet": {"ωB97M-V": 0.34, "PBE0-D3(BJ)": 0.34, "r²SCAN-D4": 0.34, "B2GP-PLYP-D3(BJ)": 0.34, "note": "This is a mixture of spins (⟨S²⟩ is 0.99 in ωB97M-V), so the pure singlet's gap may differ much. It's probably about twice as large."}}, "starts_relaxed": {"by the learned potential": 44, "by DFT": 15}, "in_ωB97X-D3(BJ)": {"parts": [{"part": "W", "count": 1, "Hirshfeld_charge_e": 0.36, "Hirshfeld_spin": 1.6}, {"part": "Cl", "count": 2, "distances_Å": {"W–Cl": 2.316}, "Hirshfeld_charge_e": -0.26, "Hirshfeld_spin": 0.07}, {"part": "Cl", "count": 2, "distances_Å": {"W–Cl": 2.406}, "Hirshfeld_charge_e": -0.36, "Hirshfeld_spin": 0.11}, {"part": "NH2", "count": 1, "distances_Å": {"W–N": 1.912}, "Hirshfeld_charge_e": -0.11, "Hirshfeld_spin": 0.04}], "angles_degrees": {"Cl–W–Cl": [91, 125, 174], "Cl–W–N": [87, 118]}, "zero_point_energy_eV": 0.848, "harmonic_wavenumbers_cm⁻¹": "80 113 136 136 140 158 216 304 310 364 377 523 569 725 760 1538 3562 3675", "atoms_Å": "W 0.000 0.000 0.000; Cl 0.655 0.611 -2.136; Cl 0.908 2.032 0.915; Cl -1.116 -1.959 -0.843; Cl 1.273 -1.283 1.449; N -1.711 0.597 0.612; H -1.838 1.474 1.097; H -2.554 0.060 0.474"}}], "run_times": ["ωB97X-D3(BJ) relaxations of a neutral species, with its vibrations, and its single points in four functionals and with spin–orbit coupling, and its ions at that structure, its Hartree–Fock orbitals and its dipole in small fields, in PySCF, 3 runs (5 to 8 atoms): 1,146 to 2,395 s each on 8 vCPUs (AMD EPYC).", "CCSD(T) in a quadruple-zeta basis, in PySCF, 6 runs (8 atoms): 401 to 5,899 s each on 32 vCPUs (AMD EPYC, Intel Xeon).", "search over the ions' shapes, conformers and spins, with the learned potential OrbMol-v2, 4 runs (3 to 8 atoms): 16 to 48 s each on 4 vCPUs (AMD EPYC).", "ωB97X-D3(BJ) relaxations of a cation, with its vibrations, and its single points in four functionals and with spin–orbit coupling, in PySCF, 3 runs (5 to 8 atoms): 579 to 1,790 s each on 8 vCPUs (AMD EPYC).", "ωB97X-D3(BJ) relaxations of an anion, with its vibrations, and its single points in four functionals and with spin–orbit coupling, in PySCF, 3 runs (5 to 8 atoms): 1,627 to 2,938 s each on 8 vCPUs (AMD EPYC, Intel Xeon).", "CCSD(T) in a quadruple-zeta basis, in PySCF, 12 runs (5 to 7 atoms): 1,438 to 6,953 s each on 16 vCPUs (AMD EPYC, Intel Xeon).", "ωB97X-D3(BJ) relaxations of a neutral species, with its vibrations, and its single points in four functionals and with spin–orbit coupling, and its ions at that structure, its Hartree–Fock orbitals and its dipole in small fields, in PySCF, 2 runs (1 to 3 atoms): 20 to 36 s each on 4 vCPUs (AMD EPYC).", "CCSD(T) in a quadruple-zeta basis, in PySCF, 6 runs (1 to 3 atoms): 6 to 10 s each on 4 vCPUs (AMD EPYC).", "ωB97X-D3(BJ) relaxations of a cation, with its vibrations, and its single points in four functionals and with spin–orbit coupling, in PySCF, 2 runs (1 to 3 atoms): 14 to 22 s each on 4 vCPUs (AMD EPYC).", "ωB97X-D3(BJ) relaxations of an anion, with its vibrations, and its single points in four functionals and with spin–orbit coupling, in PySCF, 2 runs (1 to 3 atoms): 13 to 26 s each on 4 vCPUs (AMD EPYC)."]}